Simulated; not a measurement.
{"formula": "FrCoBr3", "space_group": "P6_3/mmc", "property": "altermagnetism and spin splitting", "method": {"name": "r²SCAN+U+rVV10 (U = 2.3 eV on Co)", "program": "dft", "known_error": "Its classing of a given order agreed with a second analysis for all 137 antiferromagnets in our tests, so it is as sure as the calculated order and structure."}, "notes": ["These values belong to the calculated collinear order, which may well not be the real one, and another order would have others.", "The values leave out spin–orbit coupling.", "The remaining notes are on the crystal's structure and ground state.", "Nearly all the compounds of Fr from which the hull is built are copies of like elements' compounds, so a missing competing phase is likelier than usual.", "In our tests on five chlorides and bromides, the gap in r²SCAN with a U was up to 1.5 eV too narrow.", "With spin–orbit coupling a gap in r²SCAN+U+rVV10 is usually too narrow, so it needn't be nearer the real one than the gap without.", "r²SCAN+U+rVV10 can choose the wrong magnetic order, or give one to a crystal that really has none."], "caution": "Some of these results are doubtful; see the notes after them.", "structure": {"cell": {"a": 7.593, "c": 6.286}, "sites": [["Fr", "2c", "1/3", "2/3", 0.25], ["Co", "2a", 0, 0, 0], ["Br", "6h", 0.8415, 0.683, 0.25]], "relaxed_in": "r²SCAN+U+rVV10 (U = 2.3 eV on Co)", "starting_structure": "a guess, made by putting other elements into another crystal's structure, with its cell estimated from like compounds, by learned potentials and a fit to DFT's volumes"}, "values": {"is_altermagnet": false, "largest_spin_moment_within_a_sphere_μB": 2.67, "best_other_order_less_best_altermagnet_meV_per_magnetic_atom": -0.4}, "ground_state": {"method": "r²SCAN+U+rVV10", "program": "dft", "energy_above_hull_meV_per_atom": 0, "magnetic_order": "antiferromagnetic"}, "notes_on_the_results": {"notes": ["In the calculated order, spins are opposed in all of the Co–Co pairs at 3.14 Å. The real crystal's pattern can be another.", "It isn't an altermagnet, since a translation takes one spin's atoms to the other's, which makes the two spins' bands the same at every k-point. Of the orders that were searched, the best altermagnet lies within 0.5 meV per Co of it, which is too close to rank. That compares the best order of each sort on the structure and k-points of the search's rougher runs, and so leaves out what each gains by relaxing. The two oppose about the same shares of the near pairs of spins, so a list of orders by those shares may show them as one."]}}